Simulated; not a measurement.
{"formula": "Ti6Rh7Ga16", "space_group": "Fm-3m", "property": "optical response and colour of a metal", "method": {"name": "r²SCAN", "program": "dft", "known_error": "In our tests on 21 metals, its reflectance near 633 nm missed the measured one by 4 percentage points in the median, but by 19 to 28 in copper, TiN and AuAl₂, and in an earlier test by 38 in VN."}, "notes": ["The spectrum is that of independent particles, without local fields or spin–orbit coupling. The free electrons' damping isn't calculated, but taken as 0.1 eV. The transitions between bands are smeared by 0.1 eV, and their lifetimes, which would smooth peaks and dips, are left out.", "A reflectance is a flat surface's at normal incidence, and the colour is that of its mirror reflection in daylight. They and ε are means over polarisations. The film is free-standing and has that mean ε, and the sunlight is AM1.5G. The sphere is far smaller than the wavelength, and a value for a range is a mean over photon energy.", "The lowest plasmon is taken as the first energy at which ε₁ rises through zero with an ε₂ under 2, or under 5 if that zero is sharp. The strongest peak of energy loss can lie far higher. Over 8 eV ε₁ often grazes zero, so the plasmon can be many eV wide, and another zero could have counted. Its energy hasn't been tested against measurement."], "structure": {"cell": {"a": 12.072}, "sites": [["Ti", "24e", 0.3112, 0, 0], ["Rh", "4a", 0, 0, 0], ["Rh", "24d", 0, 0.25, 0.25], ["Ga", "32f", 0.1226, 0.1226, 0.1226], ["Ga", "32f", 0.3494, 0.3494, 0.3494]], "relaxed_in": "r²SCAN", "starting_structure": "a calculated one from the Materials Project"}, "values": {"unscreened_plasma_energy_of_free_electrons_eV": 2.38, "lowest_plasmon_eV": 17.1, "interband_onset_eV": null, "reflectance_percent": {"450 nm": 45, "550 nm": 58, "633 nm": 61, "650 nm": 61}, "permittivity_at_633_nm": {"ε1": -4.6, "ε2": 25}, "interband_ε2": {"0.5 eV": 66, "0.75 eV": 41, "1 eV": 27, "1.25 eV": 27, "1.5 eV": 31, "2 eV": 23, "3 eV": 11, "5 eV": 10}, "plasmonic_quality_−ε1/ε2_at_633_nm": 0.19, "colour_CIELAB": {"L*": 80, "a*": -1, "b*": 11, "C*": 11}, "sunlight_absorbed_by_an_opaque_piece_percent": 43, "daylight_through_a_10_nm_film_percent": 24, "absorption_of_a_small_sphere_in_water_um2_per_um3": {"400 to 700 nm": 18, "700 to 1350 nm": 4.4}, "mean_interband_ε2_from_800_to_2500_nm": 35}, "ground_state": {"method": "r²SCAN", "program": "dft", "energy_above_hull_meV_per_atom": 64, "magnetic_order": "none"}, "notes_on_the_results": {"notes": ["The DFT code found the electrons' ground state again for the spectrum, with its own PAW datasets, at the structure that an earlier build had relaxed. The spectrum's ε₁ includes, at each photon energy, the part from the empty bands above those that are summed, and from the atoms' cores where their datasets allow that.", "The mean ε₁ first rises through zero at 0.98 eV, but with an ε₂ of 29 that is too damped to count as a plasmon. The lowest zero that is sharp, or has little loss, is the plasmon at 17.10 eV.", "The mean ε₂ of the transitions between bands is already over 1 at 0.3 eV, the lowest energy that is looked at, so no onset is given. A clear window, in which it stays under 1 just above the plasmon, is looked for only where the plasmon lies under 5 eV.", "The absorption of a small sphere of it in water has no strong, clear peak between 0.5 and 5 eV, but rises to 44 μm² per μm³ by 5 eV. The sphere's plasmon needs ε₁ near −3.5 and a small ε₂.", "ε₁ only grazes zero at the plasmon of 17.10 eV, so a small change in ε₁ would remove that crossing. At energies just above the plasmon it stays under 0.01, and it turns negative again at 17.25 eV. Its widest positive stretch after that is from 17.40 eV to the spectrum's end, at 24.00 eV."]}, "run_times": {"this_property": ["r²SCAN single point with independent-particle optics (29 atoms, 5×5×5 k-mesh, 198 empty bands, k·p interpolation between the k-points): 1.7 min on 16 vCPUs (Intel Xeon)."]}}